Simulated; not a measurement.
{"formula": "SrRh6Sb3As", "space_group": "P-6m2", "property": "orbital make-up of the electronic states", "method": {"name": "r²SCAN, with Löwdin's projections of the states", "program": "our DFT code", "known_error": "In our tests on 61 crystals, our DFT code and VASP agreed within 0.05 eV on a centre and 1 point on a share nine times in ten, but another choice of orbitals often changes a share by 10 to 60% of itself, and typically moves a centre by 0.1 eV, or by 0.3 for an early metal's d and 0.7 for a metal's p."}, "notes": ["Our DFT code projects the states on free atoms' orbitals, made orthogonal by Löwdin's method, and our own script averages over energy, so counts and shares are approximate.", "A shell's centre is the mean energy of the middle 80% of its filled states, over all its element's atoms, and its marks are the means around their 10% and 90% points. Its count includes its share of the bonds, so a formally empty shell has one too.", "Energies are from the Fermi level, and states are counted down to −12 eV, or −17 for Sb 5s, Sb 5p, As 4s and As 4p. A shell may have gaps between its marks, so its centre is a mean and needn't be a level. Weight in a distant band can pull a mark far out, and the centre too.", "Densities of states are of both spins, and are converged to about 5%, except beside narrow peaks and in dips. Those at the Fermi level are averaged over about 0.1 eV, so beside a steep edge they take in its tail.", "The rest of the states lies in shells that aren't named, such as most elements' outer s, or in no orbital, as between the atoms. Most metals' empty p shells aren't projected on, so their neighbours' counts and shares take in part of that weight.", "The empty d shell of Sr is projected on for the shares, and not for the counts.", "The d shell of Sr is wide enough to take in part of the neighbours' states, so its weight at the Fermi level can be too high.", "These states are calculated without spin–orbit coupling, which would split Sb 5p."], "structure": {"cell": {"a": 7.515, "c": 3.987}, "sites": [["Sr", "1a", 0, 0, 0], ["Rh", "3j", 0.5286, 0.4714, 0], ["Rh", "3k", 0.2083, 0.7917, 0.5], ["Sb", "3k", 0.809, 0.191, 0.5], ["As", "1c", "1/3", "2/3", 0]], "relaxed_in": "r²SCAN", "starting_structure": "a calculated one from the Open Quantum Materials Database"}, "values": {"filled_shells": {"Rh 4d": {"electrons_per_atom": 8.4, "centre_eV": -2.69, "lower_mark_eV": -5.1, "upper_mark_eV": -1.1}, "Sb 5s": {"electrons_per_atom": 1.5, "centre_eV": -10.49, "lower_mark_eV": -12.0, "upper_mark_eV": -6.0}, "Sb 5p": {"electrons_per_atom": 3.4, "centre_eV": -4.29, "lower_mark_eV": -6.4, "upper_mark_eV": -1.4}, "As 4s": {"electrons_per_atom": 1.6, "centre_eV": -12.64, "lower_mark_eV": -13.1, "upper_mark_eV": -6.6}, "As 4p": {"electrons_per_atom": 3.3, "centre_eV": -5.4, "lower_mark_eV": -6.6, "upper_mark_eV": -2.3}}, "states_at_the_fermi_level_per_eV_per_atom": 0.57, "mean_states_per_eV_per_atom_in_ranges_from_the_fermi_level": {"−1.5 to 0 eV": 0.64, "−0.3 to 0 eV": 0.46, "0 to 0.3 eV": 0.43, "0 to 1.5 eV": 0.46}, "shares_at_the_fermi_level_percent": {"Rh 4d": 69, "Sb 5p": 16, "As 4p": 5, "Sr 4d": 4, "Sb 5s": 2, "the rest": 5}, "states_at_the_fermi_level_per_eV_per_atom_of_its_element": {"Sr 4d": 0.24, "Rh 4d": 0.71, "Sb 5s": 0.035, "Sb 5p": 0.32, "As 4s": 0.012, "As 4p": 0.31}}, "ground_state": {"method": "r²SCAN", "program": "our DFT code", "energy_above_hull_meV_per_atom": 26, "magnetic_order": "none"}, "notes_on_the_results": {"notes": ["Within 1.5 eV of the Fermi level the density of states, per eV and atom and averaged over about 0.1 eV, is highest (1.88) at the lower end of that range. Within 1.5 eV of the Fermi level it is lowest (0.35) at −0.30 eV."]}, "run_times": {"this_property": ["Our DFT code, r²SCAN single point with density of states, 2 runs (11 atoms, 324 k-points, 1,700-point k-mesh for the density of states): 36 to 37 s each on 16 vCPUs (AMD EPYC).", "Of these, the runs added for the analysis of the shells (methods run: r²SCAN) used 9.6 vCPU-minutes.", "Of these, the runs added for the analysis of the Fermi level (methods run: r²SCAN) used 9.9 vCPU-minutes.", "A calculation may also rest on runs that weren't added for it."]}}